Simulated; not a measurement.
{"formula": "SrCu2Sb2", "space_group": "P4/nmm", "property": "shifts of the vibrations at Γ with pressure", "method": {"name": "harmonic modes at Γ, from force constants by perturbation theory in r²SCAN, in cells with 2% less and more volume, with the shape and atoms relaxed", "program": "The DFT code, with our own scripts for the modes and their slopes", "known_error": "In our only test on a metal, Sb, the slope was nearly twice the measured one, while in 14 insulators without moments, half of 62 measured slopes, all under 10 cm⁻¹ per GPa, were met within 0.4."}, "notes": ["A Grüneisen parameter is −d ln ν/d ln V, and a slope is that times the frequency over the bulk modulus, both at zero pressure and 0 K.", "Under 50 cm⁻¹ neither a Grüneisen parameter nor a slope counts as a value, since a small error in the forces can change them much.", "In our tests, two codes' Grüneisen parameters differed by up to 0.15 for lines above 170 cm⁻¹, and mostly by up to 0.4 for those from 90 to 150, and none under 90 was compared. For a line near 90 cm⁻¹ that pressure softens fast, they were −5.9 and −4.4.", "In our tests on 20 non-magnetic metals in r²SCAN, 1.5 times the k-points along each axis changed the highest line's Grüneisen parameter by 3% or less in 18, and by 10 and 14% in the other two.", "The k-points can move a metal's low modes far: in our tests a denser mesh raised one by half in one metal, and made a large imaginary one real in another.", "The values leave out spin–orbit coupling."], "caution": "Some of these results are doubtful; see the notes after them.", "values": {"highest_mode_slope_cm-1_per_GPa": 6.6, "highest_mode_gruneisen_parameter": 2.33, "least_gruneisen_parameter_of_modes_from_50_cm-1": 1.4, "modes": [{"frequency_cm-1": 18, "symmetry": "Eg", "allowed_in": "Raman", "gruneisen_parameter": null, "slope_cm-1_per_GPa": null, "kinetic_energy_and_motion": "Cu 49%, Sb 45%"}, {"frequency_cm-1": 53, "symmetry": "Eu", "allowed_in": "infrared", "gruneisen_parameter": 1.4, "slope_cm-1_per_GPa": 1.1, "kinetic_energy_and_motion": "Sb 61%, Cu 34%"}, {"frequency_cm-1": 82, "symmetry": "Eg", "allowed_in": "Raman", "gruneisen_parameter": 1.8, "slope_cm-1_per_GPa": 2.1, "kinetic_energy_and_motion": "Cu 62%, Sr 23%"}, {"frequency_cm-1": 94, "symmetry": "A1g", "allowed_in": "Raman", "gruneisen_parameter": 2.3, "slope_cm-1_per_GPa": 3.2, "kinetic_energy_and_motion": "Sr 99%"}, {"frequency_cm-1": 96, "symmetry": "Eg", "allowed_in": "Raman", "gruneisen_parameter": 2.2, "slope_cm-1_per_GPa": 3.1, "kinetic_energy_and_motion": "Sr 61%, Cu 28%"}, {"frequency_cm-1": 98, "symmetry": "A2u", "allowed_in": "infrared", "gruneisen_parameter": 2.2, "slope_cm-1_per_GPa": 3.2, "kinetic_energy_and_motion": "Sr 75%, Sb 15%"}, {"frequency_cm-1": 106, "symmetry": "B1g", "allowed_in": "Raman", "gruneisen_parameter": 1.8, "slope_cm-1_per_GPa": 2.8, "kinetic_energy_and_motion": "Sb 100%"}, {"frequency_cm-1": 107, "symmetry": "A2u", "allowed_in": "infrared", "gruneisen_parameter": 1.9, "slope_cm-1_per_GPa": 2.9, "kinetic_energy_and_motion": "Sb 60%, Cu 40%"}, {"frequency_cm-1": 108, "symmetry": "Eu", "allowed_in": "infrared", "gruneisen_parameter": 2.2, "slope_cm-1_per_GPa": 3.5, "kinetic_energy_and_motion": "Sr 67%, Cu 27%"}, {"frequency_cm-1": 118, "symmetry": "B1g", "allowed_in": "Raman", "gruneisen_parameter": 2.3, "slope_cm-1_per_GPa": 4.0, "kinetic_energy_and_motion": "Cu 100%"}, {"frequency_cm-1": 125, "symmetry": "A1g", "allowed_in": "Raman", "gruneisen_parameter": 1.6, "slope_cm-1_per_GPa": 3.0, "kinetic_energy_and_motion": "Sb 57%, Cu 42%"}, {"frequency_cm-1": 127, "symmetry": "Eu", "allowed_in": "infrared", "gruneisen_parameter": 2.4, "slope_cm-1_per_GPa": 4.5, "kinetic_energy_and_motion": "Cu 70%, Sb 29%; stretches Cu–Sb"}, {"frequency_cm-1": 143, "symmetry": "Eu", "allowed_in": "infrared", "gruneisen_parameter": 2.5, "slope_cm-1_per_GPa": 5.2, "kinetic_energy_and_motion": "Sb 51%, Cu 42%; stretches Cu–Sb"}, {"frequency_cm-1": 152, "symmetry": "A2u", "allowed_in": "infrared", "gruneisen_parameter": 1.8, "slope_cm-1_per_GPa": 4.2, "kinetic_energy_and_motion": "Cu 55%, Sb 40%; stretches Cu–Sb"}, {"frequency_cm-1": 158, "symmetry": "Eg", "allowed_in": "Raman", "gruneisen_parameter": 2.3, "slope_cm-1_per_GPa": 5.4, "kinetic_energy_and_motion": "Sb 63%, Cu 34%; stretches Cu–Sb"}, {"frequency_cm-1": 162, "symmetry": "Eg", "allowed_in": "Raman", "gruneisen_parameter": 2.4, "slope_cm-1_per_GPa": 5.6, "kinetic_energy_and_motion": "Sb 67%, Cu 27%; stretches Cu–Sb"}, {"frequency_cm-1": 192, "symmetry": "A2u", "allowed_in": "infrared", "gruneisen_parameter": 2.44, "slope_cm-1_per_GPa": 6.9, "kinetic_energy_and_motion": "Cu 68%, Sb 31%; stretches Cu–Sb"}, {"frequency_cm-1": 192, "symmetry": "A1g", "allowed_in": "Raman", "gruneisen_parameter": 2.33, "slope_cm-1_per_GPa": 6.6, "kinetic_energy_and_motion": "Cu 58%, Sb 42%; stretches Cu–Sb"}], "bulk_modulus_GPa": 68, "percent_change_of_axes_for_1_percent_of_volume": {"a": 0.34, "c": 0.32}}, "structure": {"origin_choice": 2, "cell": {"a": 4.557, "c": 10.802}, "sites": [["Sr", "2c", 0.25, 0.25, 0.2372], ["Cu", "2a", 0.75, 0.25, 0], ["Cu", "2c", 0.25, 0.25, 0.6328], ["Sb", "2b", 0.75, 0.25, 0.5], ["Sb", "2c", 0.25, 0.25, 0.8707]], "relaxed_in": "r²SCAN", "starting_structure": "a calculated one from the Materials Project"}, "ground_state": {"method": "r²SCAN", "program": "dft", "energy_above_hull_meV_per_atom": 0, "magnetic_order": "none"}, "notes_on_the_results": {"notes": ["If it's really a metal, free electrons largely hide the infrared lines.", "The lowest frequency is too near zero to tell whether the crystal would distort, since for such a vibration a real one under 20 cm⁻¹ can't be told from an imaginary one.", "In its harmonic spectrum, by frozen waves, a mode at Γ or on the zone's boundary is too soft, beside the calculation's noise, to be sure of its frequency or that it's real.", "The remaining notes are on the crystal's structure and ground state.", "Learned potentials relaxed some other structures of this formula and put them higher, and DFT didn't calculate them, so one may still be lower."]}, "run_times": {"this_property": ["r²SCAN relaxation in a fixed cell, 7 runs (10 atoms, 384 k-points): from 9 s (1 step) to 15 s (4 steps) on 16 vCPUs (AMD EPYC), summing to 81 s.", "r²SCAN DFPT Γ-point phonons with their ground state, 3 runs (10 atoms, 384 k-points): 5.7 to 9.3 min each on 16 vCPUs (AMD EPYC), summing to 24 min.", "Together these used 6.6 vCPU-hours."]}}